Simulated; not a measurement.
{"what": "The least recoil energy that knocks I off a surface, as in sputtering and in the ion step of plasma atomic layer etching", "surface": "Si(111), with one H on each top Si atom, then modified (H replaced by I: 1 in the cell, or 0.9 per nm²)", "kick": "It's given to the I atom, along the outward normal.", "series": "Other records change the material, its ending, the modifier, its coverage, the kicked atoms or the angle.", "method": "Born–Oppenheimer molecular dynamics in plane-wave PAW DFT, with r²SCAN in VASP, a cutoff of 400 eV and no dipole correction. It has a shifted 2×2 mesh, Gaussian smearing of 0.08 eV, whose free energy it follows, and the PAW files H, I and Si.", "search": "The kicked atoms are given one common velocity, and the rest start still, at 0 K. Velocity Verlet moves them on VASP's forces, with no thermostat and a time step that keeps each move under about 0.1 Å. As bonds stretch, the electrons are solved again from spin-polarised starts, and a lower state is taken. A trial near the threshold then goes back to about where that state became the lower. The energy that it still gains is added to the outward motion of the kicked atoms and their ligands. A trial ends once the leading atom has turned back, or has come clear, with whatever it carries, by 2.5 Å more than the covalent radii's sum and at least 4 Å, or by 0.8 Å less once it's over the whole slab and pulled by under 0.2 eV/Å. One that does neither in 1.6 ps or 700 steps, or that nears the slab's next image, counts as not leaving. One that is clear counts as leaving if it has energy to spare. That is its kinetic energy along the normal, less the binding that remains and the numerical drift of the total energy, of which a hot molecule, or one with atoms that weren't kicked, is charged only its rise's share. The binding comes from the slab and the fragment calculated apart, each neutral and as it stands. Kicks are tried until one that takes it off and one that doesn't lie within 6%. That assumes that a stronger kick never does less, which can fail where the atom runs into others or can take them with it. Where that seemed likely, a weaker kick was tried too.", "limits": "This is one site and one direction, and counts only the first flight. What leaves is taken to be neutral, and the electrons stay in their lowest state that was found. Their total spin is free to change, which a real flight may be too quick for, and would then cost more. There are no vibrations, which would spread the threshold, and no spin–orbit coupling, which would lower it for a heavy open-shell atom. It isn't the ion energy at which sputtering begins, since an ion passes on only part of its energy, and that has to be turned outwards.", "check_against_measurements": "Three thresholds in r²SCAN were checked against electron-beam damage. A threshold's largest part is the energy to free an atom, which was checked by 24 elements' cohesive energies, without zero-point or spin–orbit terms. In r²SCAN those are a mean of 0.36 eV (6%) off, and the differences between elements 0.51 eV (25%), of which 94% have the right sign. The three thresholds meet the marks that were set beforehand, but those differences miss theirs, of 20%, so a comparison between elemental solids is rough. Its bonds to other elements weren't checked.", "slab": "H₁₇ISi₅₄, over 115 Å². The slab was cut from the bulk crystal, with 3 bilayers and an H-capped back. The lowest bilayer and its H are held. The modified layer is the lowest, in r²SCAN+rVV10 in our DFT code, of those that learned potentials proposed after 4,668 trial structures. A plasma leaves a layer that is less ordered, and often thicker. Its lattice is r²SCAN+rVV10's, from our DFT code. Its free atoms were relaxed in r²SCAN in VASP, to a largest force of 0.03 eV/Å.", "threshold_in_r²SCAN": {"eV": 4.09, "between_eV": [4.026, 4.247], "found": "where the spare energy vanishes, by interpolation", "the_I_leaves_just_above_it_as": "I", "ratio_to_the_frozen_removal_energy": 1.32}, "the_kicked_atoms": {"about": "In r²SCAN, before the kick. Bonds are judged by distance, up to 1.25 times the covalent radii's sum, but none is counted between a compound's cations, and only one for an H on a non-metal. Bader's charges scatter by about 0.1 e between like atoms, and divide a bond between the host's own atoms unreliably.", "kicked_mass_Da": 126.9, "depth_of_the_I_under_the_highest_atom_Å": 0.0, "bonds_to_the_rest_Å": {"I–Si": [2.49]}, "Bader_charges_e": {"the_kicked_I": -0.53, "mean_of_the_atoms_that_hold_it": {"Si": 0.22}}, "the_slab's_gap_on_these_k_points_eV": 1.46}, "frozen_removal_energy": {"about": "The energy to take the kicked atoms far away with every atom frozen, theirs and the slab's, as single points on the r²SCAN structure. The slab and the free atoms are each neutral, and each the lowest that a few starting spins led to. The other methods start from r²SCAN's electronic states, and only rVV10 has long-range dispersion. Nothing relaxes, so it's more than a desorption energy.", "eV": {"r²SCAN": 3.1, "r²SCAN+rVV10": 3.27, "PBEsol": 3.34, "RPBE": 2.78, "HSE06": 3.08}, "the_methods": "agree that it costs energy", "spread_eV": 0.56, "spread_%_of_r²SCAN's": 18.1, "moments_in_r²SCAN_μB": {"free I": 1, "the slab that is left": 1.0}}, "trials_in_r²SCAN": [{"kick_eV": 4.026, "outcome": "I comes clear, but would fall back", "after_fs": 179, "steps_calculated": 82, "highest_rise_Å": 2.53, "kinetic_energy_along_the_normal_eV": 0.34, "binding_that_remains_eV": 0.39, "spare_eV": -0.08, "gained_by_changes_of_spin_state_eV": 0.02, "drift_of_the_total_energy_%_of_the_kick": 1.0}, {"kick_eV": 4.247, "outcome": "I leaves", "after_fs": 168, "steps_calculated": 77, "highest_rise_Å": 2.62, "kinetic_energy_along_the_normal_eV": 0.57, "binding_that_remains_eV": 0.34, "spare_eV": 0.19, "gained_by_changes_of_spin_state_eV": 0.02, "drift_of_the_total_energy_%_of_the_kick": 0.9}, {"kick_eV": 4.641, "outcome": "I leaves", "after_fs": 155, "steps_calculated": 71, "highest_rise_Å": 2.74, "kinetic_energy_along_the_normal_eV": 1.0, "binding_that_remains_eV": 0.28, "spare_eV": 0.68, "gained_by_changes_of_spin_state_eV": 0.02, "drift_of_the_total_energy_%_of_the_kick": 0.9}], "the_slowest_flight_that_left": {"about": "In r²SCAN, after the kick of 4.247 eV. The rise, the kinetic energy and the pull are along the normal, for the centre of mass of the kicked atoms with any ligands that hung on them, less any that have broken away. Their moment is that within the PAW spheres, which hold only part of it.", "columns": ["fs", "rise_Å", "kinetic_energy_eV", "the_cell's_potential_energy_eV", "pull_back_eV_per_Å", "moment_μB"], "rows": [[20.59, 0.51, 3.58, 0.6, 1.92, 0.0], [44.79, 1.03, 2.55, 1.47, 1.97, 0.0], [73.39, 1.53, 1.6, 2.42, 1.74, 0.0], [108.59, 2.01, 0.89, 3.24, 1.19, 0.0], [156.99, 2.51, 0.6, 3.26, 0.34, 0.4]], "hardest_pull_eV_per_Å": 2.01, "at_a_rise_of_Å": 0.85, "as_I_comes_clear": {"angle_from_the_normal_deg": 0, "kinetic_energy_of_its_sideways_motion_eV": 0.0, "kinetic_energy_of_the_slab_eV": 0.51, "largest_move_of_an_atom_of_the_slab_Å": 0.27}}, "least_energy_of_a_particle_that_could_give_the_kick": {"about": "By the kinematics of one elastic head-on collision, from the r²SCAN threshold. They hold only for one direct hit from behind the atom, as by an electron that has crossed a thin foil, and aren't thresholds for a plasma's ions.", "an_ion_eV": {"He": 34.5, "Ne": 8.64, "Ar": 5.62, "Kr": 4.27, "Xe": 4.09}, "an_electron_keV": 198.0}, "tests_of_the_method": {"The frozen removal energy in r²SCAN on a Γ-centred 3×3 mesh": {"eV": 3.1, "difference_eV": 0.0, "difference_%": 0.0}}, "structure": {"about": "In Å, with atoms counted from 0.", "cell": [[11.531, 0.0, 0.0], [-5.766, 9.986, 0.0], [0.0, 0.0, 25.0]], "symbols": ["Si", "Si", "Si", "Si", "Si", "Si", "Si", "Si", "Si", "Si", "Si", "Si", "Si", "Si", "Si", "Si", "Si", "Si", "H", "H", "H", "H", "H", "H", "H", "H", "H", "Si", "Si", "Si", "Si", "Si", "Si", "Si", "Si", "Si", "Si", "Si", "Si", "Si", "Si", "Si", "Si", "Si", "Si", "Si", "Si", "Si", "Si", "Si", "Si", "Si", "Si", "Si", "Si", "Si", "Si", "Si", "Si", "Si", "Si", "Si", "Si", "H", "H", "H", "H", "H", "H", "H", "H", "I"], "positions": [[1.922, 7.767, 3.496], [5.766, 1.11, 3.496], [3.844, 4.438, 3.496], [5.766, 7.767, 3.496], [9.609, 1.11, 3.496], [7.687, 4.438, 3.496], [-1.922, 7.767, 3.496], [1.922, 1.11, 3.496], [0.0, 4.438, 3.496], [0.0, 6.658, 4.28], [3.844, 0.0, 4.28], [1.922, 3.329, 4.28], [3.844, 6.658, 4.28], [7.687, 0.0, 4.28], [5.766, 3.329, 4.28], [-3.844, 6.658, 4.28], [0.0, 0.0, 4.28], [-1.922, 3.329, 4.28], [1.922, 7.767, 2.0], [5.766, 1.11, 2.0], [3.844, 4.438, 2.0], [5.766, 7.767, 2.0], [9.609, 1.11, 2.0], [7.687, 4.438, 2.0], [-1.922, 7.767, 2.0], [1.922, 1.11, 2.0], [0.0, 4.438, 2.0], [3.843, 6.658, 6.63], [7.689, 0.003, 6.627], [5.764, 3.33, 6.63], [-3.846, 6.658, 6.629], [-5.769, 9.989, 6.627], [-1.923, 3.328, 6.627], [0.0, 6.658, 6.629], [3.843, 0.003, 6.629], [1.921, 3.33, 6.63], [1.922, 5.548, 7.419], [0.001, 8.88, 7.41], [3.843, 2.22, 7.419], [5.765, 5.549, 7.419], [3.843, 8.877, 7.417], [7.687, 2.22, 7.416], [-1.923, 5.547, 7.41], [-3.846, 8.879, 7.41], [0.0, 2.221, 7.417], [5.765, 5.55, 9.772], [3.843, 8.879, 9.768], [7.686, 2.221, 9.769], [-1.923, 5.534, 9.765], [-3.859, 8.887, 9.764], [-0.001, 2.221, 9.769], [1.921, 5.55, 9.772], [0.012, 8.886, 9.764], [3.842, 2.221, 9.772], [3.843, 4.44, 10.534], [1.924, 7.767, 10.538], [5.765, 1.115, 10.538], [7.684, 4.439, 10.538], [5.762, 7.767, 10.538], [9.609, 1.111, 10.531], [0.003, 4.438, 10.538], [-1.923, 7.769, 10.472], [1.921, 1.115, 10.538], [1.927, 7.775, 12.03], [7.688, 4.432, 12.03], [9.608, 1.111, 12.024], [-0.003, 4.432, 12.03], [5.759, 7.774, 12.03], [1.913, 1.114, 12.03], [5.773, 1.114, 12.03], [3.843, 4.44, 12.026], [-1.922, 7.769, 12.959]], "held_atoms": [0, 1, 2, 3, 4, 5, 6, 7, 8, 9, 10, 11, 12, 13, 14, 15, 16, 17, 18, 19, 20, 21, 22, 23, 24, 25, 26], "kicked_atoms": [71], "direction_of_the_kick": [0, 0, 1], "moves_of_over_0.2_Å_by_the_end_of_the_trial_at_4.247_eV": {"Si 48": [0.0, -0.06, 0.26], "Si 49": [-0.05, 0.03, 0.26], "Si 52": [0.05, 0.02, 0.26], "H 63": [0.18, -0.09, 0.14], "H 64": [-0.16, -0.12, 0.13], "H 66": [0.17, -0.11, 0.14], "H 67": [-0.17, -0.09, 0.14], "H 68": [-0.01, 0.19, 0.14], "H 69": [0.02, 0.19, 0.13], "I 71": [0.0, 0.0, 2.62]}}, "run_times": ["r²SCAN relaxation in VASP (72 atoms): 262 s on 32 vCPUs (AMD EPYC).", "single point in VASP (r²SCAN), 7 runs (71 to 72 atoms): 48 to 266 s each on 32 vCPUs (AMD EPYC, Intel Xeon).", "single points of a free atom or molecule in VASP, in several spin states (r²SCAN) (1 atoms): 58 s on 16 vCPUs (Intel Xeon).", "a leg of a r²SCAN trajectory in VASP, 3 runs (72 atoms): 2,977 to 3,655 s each on 32 vCPUs (AMD EPYC, Intel Xeon).", "single points in VASP (r²SCAN, r²SCAN+rVV10, PBEsol, RPBE), 2 runs (71 to 72 atoms): 172 to 178 s each on 32 vCPUs (AMD EPYC).", "single points of a free atom or molecule in VASP, in several spin states (r²SCAN, r²SCAN+rVV10, PBEsol, RPBE) (1 atoms): 73 s on 16 vCPUs (AMD EPYC).", "r²SCAN single point in VASP, with Bader's charges by critic2 (72 atoms): 118 s on 32 vCPUs (AMD EPYC).", "single points in VASP (r²SCAN, HSE06), 2 runs (71 to 72 atoms): 597 to 1,107 s each on 32 vCPUs (Intel Xeon).", "single points of a free atom or molecule in VASP, in several spin states (r²SCAN, HSE06) (1 atoms): 51 s on 16 vCPUs (AMD EPYC)."]}